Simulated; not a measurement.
{"material": "Pd on ZnTe(110)", "family": "semiconductors under one contact", "design": {"semiconductor": "ZnTe", "face": "(110)", "contact": "Pd"}, "name": "Pd on ZnTe(110)", "semiconductor": "ZnTe", "semiconductor_face": "(110)", "contact": "Pd", "contact_structure": "fcc", "contact_space_group": "Fm-3m", "spin": "none, so any magnetic order is left out", "terminating_element": null, "segregated_element": null, "method": "Periodic cells of alternating semiconductor and contact, each with two interfaces and its own orientation of the contact, which takes the strain. The learned potential PET-MAD chose each cell's endings and arrangement. Our DFT code then relaxed all but the semiconductor's middle in r²SCAN (PAW, 480 eV). A barrier joins r²SCAN's Fermi level to the bulk's HSE06 band edges through the electrostatic potential in that middle, with spin–orbit coupling in the valence edge. It and the interface energy are means of the cell's two interfaces. The interface energy is against the bulk semiconductor and the strained contact, whose strain energy is the learned potential's, at the chemical potentials given, which are in the middle of any range that is left free, and against the pure element for any added atoms. That with no reservoir has each cell at the potentials that favour it least, of those that the two crystals allow. A relaxation has settled once its forces are under 0.12 eV/Å and the next step promises under 0.03 eV, or once they are under 0.35 eV/Å and two steps have gained under 0.03 eV.", "check_against_measurements": {"summary": "The calculated electron barriers were compared with 84 published values, for cleanly laid metals and a few silicides on 16 semiconductors, and their difference between two semiconductors under one contact was 0.42 eV off (root mean square), or 0.38 eV without two partly finished cases. Diamond, SiC, GaN and ZnO were then set aside, as their barriers had been 0.6 to 1.2 eV off in separate checks of changing the contact, and on the other eleven it was 0.30 eV off, against 0.58 eV for predicting none, with barriers that were 0.16 eV too low on average, and nearly 0.4 eV on ZnS, ZnTe and CdTe. The difference between two contacts on one III–V crystal was worse than predicting none, and so was that between two nitrides or other such compounds on Si or Ge. On Ge, counting a later comparison, six of the seven contacts that were calculated under 0.35 eV measure 0.49 to 0.60. The ordered alloys, InAs, GaSb, AlSb, AlP, BP, BAs, BeTe, CdSe, the polar faces of CdS, compound contacts on any of these but Si and Ge, hole barriers, interface energies and the effect of changing the face are unchecked.", "properties": {"electron barrier": {"bar": "missed, with an error in a change of 0.42 eV, against a bar of 0.40 and 1.50 for predicting no change, once two partly finished cases are counted", "least_change_taken_as_resolved": "0.45 eV"}}, "failed": {"a barrier's change between two contacts on one III–V crystal": "an error in a change of 0.22 eV, against a bar of 0.40 and 0.17 for predicting no change", "a barrier's change between two nitrides or other such compounds on Si or Ge": "an error in a change of 0.36 eV, against a bar of 0.40 and 0.26 for predicting no change"}}, "notes": ["every interface is clean and at 0 K; the search lets the outer 3 to 4 Å of each crystal mix, which for a reactive metal can take up most or all of the contact, as that may be only 11 Å thick", "the search is short and can miss the lowest arrangement, and the barriers have no image lowering or band bending", "the k-mesh is shifted to leave out the zone's centre, so states at a band's very edge aren't sampled; a negative barrier means that the Fermi level lies in the band, and its size is rough", "VASP supplied the band edges' small steps from the k-mesh to the true extrema, and the spin–orbit shift"], "caution": "Some of these results are doubtful; see the notes after them.", "electron_barrier_eV": 1.28, "hole_barrier_eV": 0.68, "hse06_band_gap_eV": 1.96, "interface_energy_J_per_m2": -0.06, "interface_energy_with_no_reservoir_J_per_m2": 0.0, "values_are": "means over the cells", "cells_without_a_result": 0, "barrier_standard_error_eV": 0.09, "barrier_standard_error_is": "from the difference between a cell's two interfaces", "chemical_potentials_against_the_elements_eV": {"Zn": -0.57, "Te": -0.57, "Pd": 0.0}, "cells": [{"contact_face": "(111)", "contact_strains_percent": [2.7, -2.7], "area_angstrom2": 105.8, "formula": "Pd96Te48Zn49", "electron_barrier_eV": 1.43, "hole_barrier_eV": 0.52, "interface_energy_J_per_m2": -0.01, "depth_of_the_deepest_atom_whose_bonding_differs_from_the_bulks_angstrom": 4.2, "k_mesh": [4, 2, 1], "largest_force_eV_per_angstrom": 0.083, "relaxation_settled": true, "thickest_mixed_layer_angstrom": 2.6, "contact_atoms": 96, "contact_atoms_over_3.6_angstrom_from_the_semiconductors": 37, "structure_from_the_learned_potential": {"lattice_angstrom": [[4.324, 6.115, 0.0], [-12.971, 6.115, 0.0], [-1.475, 1.78, 38.944]], "species": ["Pd", "Pd", "Pd", "Pd", "Pd", "Pd", "Pd", "Pd", "Pd", "Pd", "Pd", "Pd", "Pd", "Pd", "Pd", "Pd", "Zn", "Zn", "Pd", "Te", "Zn", "Zn", "Pd", "Pd", "Pd", "Pd", "Pd", "Pd", "Pd", "Pd", "Pd", "Pd", "Pd", "Pd", "Pd", "Zn", "Te", "Pd", "Te", "Te", "Pd", "Pd", "Te", "Te", "Zn", "Te", "Zn", "Te", "Zn", "Te", "Te", "Zn", "Zn", "Te", "Zn", "Te", "Zn", "Te", "Te", "Te", "Te", "Zn", "Zn", "Zn", "Zn", "Te", "Te", "Te", "Te", "Zn", "Zn", "Zn", "Zn", "Te", "Te", "Te", "Te", "Zn", "Zn", "Zn", "Zn", "Te", "Te", "Te", "Te", "Zn", "Zn", "Zn", "Zn", "Te", "Te", "Te", "Te", "Zn", "Zn", "Zn", "Zn", "Te", "Te", "Te", "Te", "Zn", "Zn", "Zn", "Zn", "Zn", "Te", "Zn", "Zn", "Te", "Te", "Zn", "Te", "Zn", "Zn", "Te", "Zn", "Te", "Te", "Te", "Te", "Pd", "Pd", "Pd", "Zn", "Pd", "Te", "Pd", "Pd", "Te", "Pd", "Pd", "Pd", "Pd", "Pd", "Pd", "Pd", "Zn", "Pd", "Te", "Pd", "Zn", "Zn", "Zn", "Zn", "Pd", "Pd", "Pd", "Pd", "Pd", "Pd", "Pd", "Pd", "Pd", "Pd", "Pd", "Pd", "Pd", "Pd", "Pd", "Pd", "Pd", "Pd", "Pd", "Pd", "Pd", "Pd", "Pd", "Pd", "Pd", "Pd", "Pd", "Pd", "Pd", "Pd", "Pd", "Pd", "Pd", "Pd", "Pd", "Pd", "Pd", "Pd", "Pd", "Pd", "Pd", "Pd", "Pd", "Pd", "Pd", "Pd", "Pd", "Pd"], "cartesian_positions_angstrom": [[3.609, 5.71, -16.12], [-8.29, 7.219, -16.105], [-10.983, 6.464, -16.109], [-0.904, 6.84, -16.077], [-2.833, 8.692, -16.089], [-5.595, 7.95, -16.075], [0.104, 2.321, -16.05], [-6.402, 5.269, -16.052], [-4.486, 3.418, -16.042], [-7.474, 9.915, -16.055], [0.967, 4.935, -16.036], [-3.701, 6.049, -16.035], [-2.55, 1.55, -16.026], [-10.177, 9.13, -16.051], [-1.775, 4.22, -15.955], [-9.104, 4.531, -15.888], [-7.862, 5.773, -13.996], [-0.448, 5.279, -13.938], [0.43, 0.739, -13.927], [-4.346, 8.819, -13.909], [-3.46, 4.462, -13.861], [-6.463, 11.122, -13.866], [-7.193, 8.35, -13.826], [0.228, 8.02, -13.804], [-9.066, 10.294, -13.83], [-9.839, 7.52, -13.817], [2.064, 6.098, -13.783], [-2.468, 6.914, -13.775], [-5.254, 6.276, -13.706], [-6.16, 3.698, -13.693], [-1.494, 2.83, -13.612], [1.253, 3.394, -13.554], [-5.85, 9.556, -11.795], [-1.829, 5.104, -11.757], [-9.228, 6.02, -11.755], [2.419, 4.762, -11.677], [-1.15, 7.704, -11.638], [-7.829, 11.575, -11.628], [-0.008, 1.822, -11.627], [-6.753, 6.975, -11.578], [-8.746, 8.835, -11.514], [-2.625, 1.422, -11.438], [0.146, 4.86, -9.898], [-4.258, 4.839, -9.867], [-2.128, 3.273, -9.726], [-8.707, 4.446, -9.695], [-6.311, 3.236, -9.599], [-8.871, 10.579, -9.441], [-6.704, 9.142, -9.425], [-10.829, 7.808, -7.707], [-2.138, 1.613, -7.627], [-4.27, 6.093, -7.576], [0.036, 6.152, -7.571], [-2.134, 7.674, -7.56], [-8.848, 6.164, -7.508], [-6.528, 7.5, -7.466], [0.08, 0.19, -7.396], [-8.647, 4.586, -5.405], [-4.324, 4.586, -5.405], [-8.647, 10.701, -5.405], [0.0, 4.586, -5.405], [-6.486, 9.172, -5.405], [-6.486, 3.057, -5.405], [2.162, 3.057, -5.405], [-2.162, 3.057, -5.405], [-6.486, 7.643, -3.243], [-2.162, 7.643, -3.243], [-10.809, 7.643, -3.243], [-2.162, 1.529, -3.243], [-8.647, 6.115, -3.243], [-4.324, 6.115, -3.243], [-12.971, 6.115, -3.243], [0.0, 6.115, -3.243], [-8.647, 4.586, -1.081], [-4.324, 4.586, -1.081], [-8.647, 10.701, -1.081], [0.0, 4.586, -1.081], [-6.486, 9.172, -1.081], [-6.486, 3.057, -1.081], [-10.809, 9.172, -1.081], [-2.162, 3.057, -1.081], [-6.486, 7.643, 1.081], [-2.162, 7.643, 1.081], [-10.809, 7.643, 1.081], [-2.162, 1.529, 1.081], [-8.647, 6.115, 1.081], [-4.324, 6.115, 1.081], [-12.971, 6.115, 1.081], [0.0, 6.115, 1.081], [-8.647, 4.586, 3.243], [-4.324, 4.586, 3.243], [-8.647, 10.701, 3.243], [0.0, 4.586, 3.243], [-6.486, 9.172, 3.243], [-6.486, 3.057, 3.243], [-10.809, 9.172, 3.243], [-2.162, 3.057, 3.243], [-6.486, 7.643, 5.405], [-2.162, 7.643, 5.405], [-10.809, 7.643, 5.405], [-2.162, 1.529, 5.405], [-8.647, 6.115, 5.405], [-4.324, 6.115, 5.405], [-12.971, 6.115, 5.405], [0.0, 6.115, 5.405], [-6.299, 9.265, 7.469], [-8.646, 10.566, 7.482], [-2.15, 3.145, 7.517], [-2.243, 9.222, 7.524], [-4.359, 4.62, 7.571], [0.048, 4.639, 7.586], [-10.834, 9.085, 7.617], [-8.588, 4.743, 7.663], [4.176, 6.136, 9.447], [0.202, 6.402, 9.523], [-10.75, 7.258, 9.59], [-5.332, 5.76, 9.724], [-1.973, 1.815, 9.756], [-1.926, 8.027, 9.998], [-6.187, 8.224, 10.018], [2.543, 4.545, 11.257], [-4.0, 7.075, 11.509], [-5.573, 4.005, 11.533], [0.091, 5.188, 11.716], [-9.264, 7.656, 11.746], [1.199, 2.382, 11.736], [-2.676, 4.709, 11.766], [-6.989, 6.5, 11.781], [0.349, 7.898, 11.801], [-8.323, 4.26, 11.824], [-0.35, 1.081, 13.702], [-8.088, 8.655, 13.739], [-9.065, 6.039, 13.732], [-1.553, 6.084, 13.754], [-4.33, 5.235, 13.778], [-2.41, 3.014, 13.766], [2.918, 4.603, 13.781], [1.142, 6.505, 13.894], [0.267, 3.752, 13.909], [-7.326, 11.245, 13.922], [-6.963, 4.198, 13.965], [-5.032, 2.503, 13.995], [-3.492, 7.789, 14.045], [-10.733, 8.139, 14.059], [-6.237, 6.904, 14.111], [-2.056, 1.509, 16.006], [-5.036, 7.99, 16.061], [-0.402, 6.896, 16.053], [-10.478, 6.45, 16.057], [-6.932, 9.832, 16.07], [-3.923, 3.471, 16.09], [-3.115, 6.128, 16.109], [-1.268, 4.213, 16.078], [-7.796, 7.176, 16.095], [-8.594, 4.519, 16.102], [-8.851, 11.792, 16.095], [1.428, 4.953, 16.09], [-9.637, 9.142, 16.113], [-2.305, 8.767, 16.132], [0.615, 2.256, 16.117], [-5.837, 5.332, 16.148], [-9.342, 7.548, 18.362], [-10.142, 4.875, 18.366], [-6.631, 8.316, 18.35], [1.757, 3.365, 18.361], [-12.022, 6.799, 18.365], [-8.509, 10.238, 18.379], [-0.944, 2.613, 18.343], [2.576, 6.048, 18.329], [-2.803, 4.55, 18.385], [-3.611, 1.86, 18.338], [-0.121, 5.294, 18.352], [-4.701, 6.447, 18.394], [-5.492, 3.771, 18.39], [-1.987, 7.214, 18.384], [-7.434, 5.65, 18.368], [-3.907, 9.097, 18.372], [-10.89, 7.88, 20.629], [-7.374, 11.343, 20.64], [-8.196, 8.651, 20.619], [0.196, 3.712, 20.612], [-0.621, 1.026, 20.591], [2.89, 4.468, 20.604], [-2.488, 2.963, 20.615], [1.012, 6.381, 20.59], [-4.369, 4.879, 20.657], [-0.842, 8.312, 20.628], [-1.679, 5.649, 20.651], [-6.299, 6.75, 20.624], [-7.085, 4.087, 20.614], [-3.574, 7.54, 20.655], [-9.012, 5.976, 20.635], [-5.493, 9.411, 20.604]]}, "structure_relaxed_in_r2scan": {"lattice_angstrom": [[4.324, 6.115, 0.0], [-12.971, 6.115, 0.0], [-1.494, 1.745, 38.924]], "species": ["Pd", "Pd", "Pd", "Pd", "Pd", "Pd", "Pd", "Pd", "Pd", "Pd", "Pd", "Pd", "Pd", "Pd", "Pd", "Pd", "Zn", "Zn", "Pd", "Te", "Zn", "Zn", "Pd", "Pd", "Pd", "Pd", "Pd", "Pd", "Pd", "Pd", "Pd", "Pd", "Pd", "Pd", "Pd", "Zn", "Te", "Pd", "Te", "Te", "Pd", "Pd", "Te", "Te", "Zn", "Te", "Zn", "Te", "Zn", "Te", "Te", "Zn", "Zn", "Te", "Zn", "Te", "Zn", "Te", "Te", "Te", "Te", "Zn", "Zn", "Zn", "Zn", "Te", "Te", "Te", "Te", "Zn", "Zn", "Zn", "Zn", "Te", "Te", "Te", "Te", "Zn", "Zn", "Zn", "Zn", "Te", "Te", "Te", "Te", "Zn", "Zn", "Zn", "Zn", "Te", "Te", "Te", "Te", "Zn", "Zn", "Zn", "Zn", "Te", "Te", "Te", "Te", "Zn", "Zn", "Zn", "Zn", "Zn", "Te", "Zn", "Zn", "Te", "Te", "Zn", "Te", "Zn", "Zn", "Te", "Zn", "Te", "Te", "Te", "Te", "Pd", "Pd", "Pd", "Zn", "Pd", "Te", "Pd", "Pd", "Te", "Pd", "Pd", "Pd", "Pd", "Pd", "Pd", "Pd", "Zn", "Pd", "Te", "Pd", "Zn", "Zn", "Zn", "Zn", "Pd", "Pd", "Pd", "Pd", "Pd", "Pd", "Pd", "Pd", "Pd", "Pd", "Pd", "Pd", "Pd", "Pd", "Pd", "Pd", "Pd", "Pd", "Pd", "Pd", "Pd", "Pd", "Pd", "Pd", "Pd", "Pd", "Pd", "Pd", "Pd", "Pd", "Pd", "Pd", "Pd", "Pd", "Pd", "Pd", "Pd", "Pd", "Pd", "Pd", "Pd", "Pd", "Pd", "Pd", "Pd", "Pd", "Pd", "Pd"], "cartesian_positions_angstrom": [[3.618, 5.692, -16.122], [-8.289, 7.227, -16.111], [-10.98, 6.444, -16.083], [-0.896, 6.828, -16.051], [-2.816, 8.681, -16.086], [-5.587, 7.935, -16.094], [0.096, 2.296, -16.021], [-6.406, 5.27, -16.054], [-4.478, 3.419, -16.022], [-7.462, 9.91, -16.068], [0.948, 4.906, -16.025], [-3.69, 6.037, -16.027], [-2.539, 1.537, -16.01], [-10.19, 9.117, -16.044], [-1.779, 4.195, -15.892], [-9.097, 4.514, -15.899], [-7.887, 5.775, -14.008], [-0.472, 5.214, -13.88], [0.399, 0.728, -13.889], [-4.341, 8.817, -13.924], [-3.477, 4.436, -13.805], [-6.488, 11.117, -13.866], [-7.176, 8.357, -13.846], [0.209, 7.97, -13.819], [-9.067, 10.264, -13.847], [-9.832, 7.526, -13.823], [2.039, 6.034, -13.844], [-2.478, 6.869, -13.78], [-5.256, 6.278, -13.718], [-6.159, 3.698, -13.7], [-1.548, 2.771, -13.52], [1.216, 3.346, -13.514], [-5.818, 9.514, -11.758], [-1.886, 5.071, -11.658], [-9.276, 6.007, -11.753], [2.463, 4.713, -11.706], [-1.185, 7.7, -11.659], [-7.833, 11.535, -11.574], [-0.07, 1.779, -11.568], [-6.802, 6.936, -11.612], [-8.705, 8.837, -11.513], [-2.753, 1.17, -11.411], [0.268, 5.12, -10.015], [-4.264, 4.892, -9.894], [-2.27, 3.156, -9.873], [-8.724, 4.429, -9.678], [-6.316, 3.272, -9.586], [-8.927, 10.538, -9.381], [-6.75, 9.132, -9.431], [-10.824, 7.801, -7.688], [-2.1, 1.674, -7.627], [-4.242, 6.091, -7.575], [0.089, 6.182, -7.564], [-2.106, 7.681, -7.566], [-8.84, 6.162, -7.504], [-6.516, 7.493, -7.465], [0.087, 0.19, -7.4], [-8.647, 4.586, -5.405], [-4.324, 4.586, -5.405], [-8.647, 10.701, -5.405], [0.0, 4.586, -5.405], [-6.486, 9.172, -5.405], [-6.486, 3.057, -5.405], [2.162, 3.057, -5.405], [-2.162, 3.057, -5.405], [-6.486, 7.643, -3.243], [-2.162, 7.643, -3.243], [-10.809, 7.643, -3.243], [-2.162, 1.529, -3.243], [-8.647, 6.115, -3.243], [-4.324, 6.115, -3.243], [-12.971, 6.115, -3.243], [0.0, 6.115, -3.243], [-8.647, 4.586, -1.081], [-4.324, 4.586, -1.081], [-8.647, 10.701, -1.081], [0.0, 4.586, -1.081], [-6.486, 9.172, -1.081], [-6.486, 3.057, -1.081], [-10.809, 9.172, -1.081], [-2.162, 3.057, -1.081], [-6.486, 7.643, 1.081], [-2.162, 7.643, 1.081], [-10.809, 7.643, 1.081], [-2.162, 1.529, 1.081], [-8.647, 6.115, 1.081], [-4.324, 6.115, 1.081], [-12.971, 6.115, 1.081], [0.0, 6.115, 1.081], [-8.647, 4.586, 3.243], [-4.324, 4.586, 3.243], [-8.647, 10.701, 3.243], [0.0, 4.586, 3.243], [-6.486, 9.172, 3.243], [-6.486, 3.057, 3.243], [-10.809, 9.172, 3.243], [-2.162, 3.057, 3.243], [-6.486, 7.643, 5.405], [-2.162, 7.643, 5.405], [-10.809, 7.643, 5.405], [-2.162, 1.529, 5.405], [-8.647, 6.115, 5.405], [-4.324, 6.115, 5.405], [-12.971, 6.115, 5.405], [0.0, 6.115, 5.405], [-6.317, 9.251, 7.479], [-8.667, 10.575, 7.486], [-2.198, 3.132, 7.543], [-2.271, 9.217, 7.528], [-4.394, 4.641, 7.588], [0.024, 4.625, 7.577], [-10.849, 9.085, 7.615], [-8.617, 4.741, 7.665], [4.142, 6.168, 9.422], [0.156, 6.428, 9.488], [-10.757, 7.26, 9.57], [-5.32, 5.772, 9.772], [-2.001, 1.833, 9.833], [-1.959, 8.02, 9.958], [-6.433, 8.225, 10.047], [2.395, 4.608, 11.3], [-4.094, 7.257, 11.505], [-5.476, 3.911, 11.559], [-0.164, 4.918, 11.492], [-9.123, 7.584, 11.672], [1.305, 2.335, 11.762], [-2.825, 4.844, 11.774], [-6.879, 6.359, 11.834], [0.346, 7.669, 11.827], [-8.275, 4.114, 11.865], [-0.358, 1.112, 13.688], [-8.086, 8.636, 13.733], [-9.077, 6.003, 13.708], [-1.474, 6.104, 13.738], [-4.309, 5.307, 13.84], [-2.406, 3.053, 13.703], [2.953, 4.599, 13.785], [1.18, 6.497, 13.936], [0.316, 3.782, 13.868], [-7.32, 11.25, 13.883], [-6.904, 4.253, 13.986], [-5.002, 2.506, 13.981], [-3.442, 7.835, 14.047], [-10.686, 8.136, 14.073], [-6.182, 6.986, 14.12], [-2.027, 1.548, 15.978], [-4.992, 8.023, 16.084], [-0.375, 6.929, 16.053], [-10.456, 6.457, 16.055], [-6.914, 9.848, 16.045], [-3.893, 3.5, 16.071], [-3.067, 6.156, 16.118], [-1.232, 4.243, 16.034], [-7.783, 7.19, 16.075], [-8.556, 4.54, 16.1], [-8.831, 11.816, 16.072], [1.447, 4.978, 16.09], [-9.62, 9.167, 16.11], [-2.271, 8.798, 16.146], [0.638, 2.272, 16.091], [-5.798, 5.373, 16.17], [-9.341, 7.552, 18.341], [-10.135, 4.876, 18.342], [-6.626, 8.322, 18.323], [1.761, 3.373, 18.347], [-12.015, 6.806, 18.339], [-8.501, 10.252, 18.359], [-0.932, 2.63, 18.319], [2.588, 6.067, 18.301], [-2.789, 4.554, 18.382], [-3.597, 1.874, 18.322], [-0.114, 5.299, 18.341], [-4.676, 6.459, 18.409], [-5.47, 3.786, 18.391], [-1.967, 7.223, 18.388], [-7.423, 5.659, 18.361], [-3.885, 9.107, 18.379], [-10.894, 7.859, 20.615], [-7.37, 11.324, 20.616], [-8.197, 8.631, 20.595], [0.191, 3.682, 20.609], [-0.619, 1.004, 20.567], [2.878, 4.45, 20.584], [-2.483, 2.936, 20.61], [1.007, 6.359, 20.571], [-4.358, 4.857, 20.678], [-0.833, 8.289, 20.629], [-1.679, 5.62, 20.661], [-6.295, 6.729, 20.615], [-7.074, 4.068, 20.615], [-3.56, 7.511, 20.676], [-9.01, 5.951, 20.618], [-5.492, 9.383, 20.592]]}}, {"contact_face": "(110)", "contact_strains_percent": [-4.2, -4.2], "area_angstrom2": 79.3, "formula": "Pd68Te36Zn37", "electron_barrier_eV": 1.2, "hole_barrier_eV": 0.75, "interface_energy_J_per_m2": -0.32, "rough_electron_barriers_at_the_semiconductors_upper_and_lower_faces_from_the_field_in_its_middle_eV": [1.26, 1.14], "depth_of_the_deepest_atom_whose_bonding_differs_from_the_bulks_angstrom": 4.2, "k_mesh": [4, 4, 1], "largest_force_eV_per_angstrom": 0.067, "relaxation_settled": true, "thickest_mixed_layer_angstrom": 4.9, "contact_atoms": 68, "contact_atoms_over_3.6_angstrom_from_the_semiconductors": 17, "structure_from_the_learned_potential": {"lattice_angstrom": [[4.324, 6.115, 0.0], [-8.647, 6.115, 0.0], [2.112, 1.052, 37.333]], "species": ["Pd", "Pd", "Pd", "Pd", "Pd", "Pd", "Pd", "Pd", "Te", "Zn", "Pd", "Pd", "Pd", "Pd", "Pd", "Pd", "Zn", "Zn", "Pd", "Pd", "Pd", "Pd", "Te", "Pd", "Pd", "Te", "Pd", "Pd", "Pd", "Zn", "Te", "Te", "Zn", "Zn", "Te", "Te", "Te", "Te", "Zn", "Zn", "Zn", "Te", "Te", "Te", "Zn", "Zn", "Zn", "Te", "Te", "Te", "Zn", "Zn", "Zn", "Te", "Te", "Te", "Zn", "Zn", "Zn", "Te", "Te", "Te", "Zn", "Zn", "Zn", "Te", "Te", "Te", "Zn", "Zn", "Zn", "Te", "Te", "Te", "Zn", "Zn", "Zn", "Zn", "Zn", "Zn", "Te", "Te", "Te", "Te", "Zn", "Te", "Te", "Zn", "Zn", "Pd", "Te", "Pd", "Pd", "Pd", "Pd", "Pd", "Pd", "Zn", "Te", "Zn", "Pd", "Pd", "Pd", "Pd", "Pd", "Pd", "Zn", "Te", "Pd", "Pd", "Pd", "Pd", "Pd", "Pd", "Pd", "Pd", "Zn", "Pd", "Pd", "Pd", "Pd", "Pd", "Pd", "Pd", "Pd", "Pd", "Pd", "Pd", "Pd", "Pd", "Pd", "Pd", "Pd", "Pd", "Pd", "Pd", "Pd", "Pd", "Pd", "Pd", "Pd"], "cartesian_positions_angstrom": [[-4.07, 4.738, -15.785], [-6.235, 6.303, -15.776], [0.281, 6.295, -15.773], [-1.869, 7.847, -15.766], [-4.067, 9.318, -15.769], [-1.88, 3.23, -15.759], [2.395, 4.752, -15.755], [0.255, 1.734, -15.752], [-4.036, 11.562, -14.481], [0.259, 4.037, -14.432], [-1.9, 5.538, -14.363], [-4.117, 7.025, -14.304], [0.317, 8.579, -14.261], [-6.319, 8.639, -14.22], [-1.852, 10.145, -14.166], [2.529, 7.003, -14.156], [-3.957, 4.736, -13.057], [-1.962, 7.79, -13.015], [0.166, 6.239, -12.856], [-1.652, 3.383, -12.78], [-4.095, 9.282, -12.744], [1.391, 4.007, -12.029], [-6.743, 7.532, -11.932], [-4.499, 11.839, -11.895], [-4.292, 6.817, -11.575], [2.127, 7.278, -11.555], [-0.037, 8.819, -11.447], [-2.047, 10.62, -11.389], [-1.919, 5.733, -11.223], [-2.392, 8.242, -10.414], [-4.218, 4.879, -9.777], [0.033, 4.592, -9.746], [-6.338, 9.12, -9.753], [-2.154, 3.157, -9.707], [-4.165, 10.566, -9.595], [-2.126, 7.712, -7.672], [-6.499, 7.647, -7.578], [-2.166, 1.552, -7.579], [-4.326, 12.244, -7.537], [-0.011, 6.16, -7.529], [-4.278, 6.241, -7.41], [-4.324, 4.586, -5.405], [-4.324, 10.701, -5.405], [0.0, 4.586, -5.405], [-2.162, 9.172, -5.405], [-6.486, 9.172, -5.405], [-2.162, 3.057, -5.405], [-2.162, 7.643, -3.243], [-6.486, 7.643, -3.243], [-2.162, 1.529, -3.243], [-4.324, 6.115, -3.243], [-8.647, 6.115, -3.243], [0.0, 6.115, -3.243], [-4.324, 4.586, -1.081], [-4.324, 10.701, -1.081], [0.0, 4.586, -1.081], [-2.162, 9.172, -1.081], [-6.486, 9.172, -1.081], [-2.162, 3.057, -1.081], [-2.162, 7.643, 1.081], [-6.486, 7.643, 1.081], [-2.162, 1.529, 1.081], [-4.324, 6.115, 1.081], [-8.647, 6.115, 1.081], [0.0, 6.115, 1.081], [-4.324, 4.586, 3.243], [-4.324, 10.701, 3.243], [0.0, 4.586, 3.243], [-2.162, 9.172, 3.243], [-6.486, 9.172, 3.243], [-2.162, 3.057, 3.243], [-2.162, 7.643, 5.405], [-6.486, 7.643, 5.405], [-2.162, 1.529, 5.405], [-4.324, 6.115, 5.405], [-8.647, 6.115, 5.405], [0.0, 6.115, 5.405], [-2.058, 9.369, 7.361], [-2.294, 3.23, 7.389], [2.19, 3.127, 7.471], [-0.027, 4.583, 7.571], [-4.324, 4.796, 7.662], [-4.307, 10.719, 7.663], [-1.988, 7.931, 9.684], [-0.036, 6.099, 9.718], [-2.222, 1.687, 9.717], [-6.637, 8.074, 9.917], [-4.159, 10.85, 10.376], [-4.262, 7.483, 10.888], [-0.114, 1.049, 11.125], [-3.604, 4.693, 11.344], [1.893, 5.656, 11.368], [-6.245, 5.86, 11.499], [0.335, 8.244, 11.746], [-2.704, 9.242, 11.918], [-1.414, 6.088, 11.932], [-5.582, 9.361, 12.016], [-4.141, 11.466, 12.874], [0.248, 4.243, 12.852], [2.346, 7.444, 13.098], [-3.758, 6.812, 13.308], [-4.974, 4.228, 13.436], [-2.213, 3.789, 13.719], [0.296, 1.872, 13.953], [2.396, 4.983, 14.18], [0.189, 6.617, 14.166], [-1.771, 8.145, 14.23], [-6.186, 6.493, 14.285], [-3.98, 9.409, 14.338], [-2.099, 5.865, 15.507], [-4.108, 11.915, 15.624], [0.284, 8.947, 15.604], [0.093, 4.207, 15.564], [-6.25, 8.779, 15.652], [2.414, 7.424, 15.637], [-1.914, 10.397, 15.784], [-4.052, 7.368, 15.986], [0.214, 1.994, 17.138], [2.347, 5.031, 17.06], [-1.948, 3.558, 17.128], [0.205, 6.56, 17.048], [-4.086, 5.07, 17.168], [-1.915, 8.096, 17.112], [-6.257, 6.585, 17.213], [-4.125, 9.636, 17.171], [2.364, 7.337, 18.577], [0.211, 4.297, 18.578], [0.226, 8.856, 18.595], [-1.927, 5.827, 18.593], [-1.953, 10.37, 18.626], [-4.078, 7.366, 18.655], [-4.148, 11.921, 18.61], [-6.277, 8.897, 18.615], [0.217, 6.582, 20.067], [-1.943, 3.524, 20.072], [-1.933, 8.103, 20.11], [-4.106, 5.043, 20.073], [-4.12, 9.645, 20.096], [-6.286, 6.574, 20.028], [2.359, 5.059, 20.077], [0.205, 2.004, 20.086]]}, "structure_relaxed_in_r2scan": {"lattice_angstrom": [[4.324, 6.115, 0.0], [-8.647, 6.115, 0.0], [2.127, 1.051, 37.348]], "species": ["Pd", "Pd", "Pd", "Pd", "Pd", "Pd", "Pd", "Pd", "Te", "Zn", "Pd", "Pd", "Pd", "Pd", "Pd", "Pd", "Zn", "Zn", "Pd", "Pd", "Pd", "Pd", "Te", "Pd", "Pd", "Te", "Pd", "Pd", "Pd", "Zn", "Te", "Te", "Zn", "Zn", "Te", "Te", "Te", "Te", "Zn", "Zn", "Zn", "Te", "Te", "Te", "Zn", "Zn", "Zn", "Te", "Te", "Te", "Zn", "Zn", "Zn", "Te", "Te", "Te", "Zn", "Zn", "Zn", "Te", "Te", "Te", "Zn", "Zn", "Zn", "Te", "Te", "Te", "Zn", "Zn", "Zn", "Te", "Te", "Te", "Zn", "Zn", "Zn", "Zn", "Zn", "Zn", "Te", "Te", "Te", "Te", "Zn", "Te", "Te", "Zn", "Zn", "Pd", "Te", "Pd", "Pd", "Pd", "Pd", "Pd", "Pd", "Zn", "Te", "Zn", "Pd", "Pd", "Pd", "Pd", "Pd", "Pd", "Zn", "Te", "Pd", "Pd", "Pd", "Pd", "Pd", "Pd", "Pd", "Pd", "Zn", "Pd", "Pd", "Pd", "Pd", "Pd", "Pd", "Pd", "Pd", "Pd", "Pd", "Pd", "Pd", "Pd", "Pd", "Pd", "Pd", "Pd", "Pd", "Pd", "Pd", "Pd", "Pd", "Pd", "Pd"], "cartesian_positions_angstrom": [[-4.087, 4.744, -15.791], [-6.232, 6.317, -15.774], [0.274, 6.296, -15.772], [-1.884, 7.843, -15.771], [-4.078, 9.309, -15.77], [-1.894, 3.225, -15.753], [2.383, 4.754, -15.75], [0.255, 1.743, -15.756], [-4.048, 11.571, -14.52], [0.227, 4.028, -14.437], [-1.919, 5.525, -14.347], [-4.127, 7.044, -14.282], [0.299, 8.592, -14.284], [-6.326, 8.663, -14.206], [-1.891, 10.141, -14.163], [2.534, 7.021, -14.141], [-3.995, 4.74, -13.063], [-1.976, 7.806, -13.011], [0.173, 6.26, -12.904], [-1.698, 3.355, -12.728], [-4.122, 9.272, -12.656], [1.177, 3.949, -11.983], [-6.698, 7.553, -11.932], [-4.415, 11.893, -11.921], [-4.269, 6.799, -11.536], [2.113, 7.206, -11.528], [-0.013, 8.802, -11.443], [-2.007, 10.643, -11.38], [-1.851, 5.73, -11.231], [-2.368, 8.233, -10.417], [-4.184, 4.866, -9.767], [0.013, 4.563, -9.674], [-6.313, 9.156, -9.76], [-2.159, 3.134, -9.727], [-4.139, 10.58, -9.623], [-2.133, 7.713, -7.656], [-6.49, 7.663, -7.578], [-2.161, 1.546, -7.574], [-4.315, 12.24, -7.564], [-0.016, 6.178, -7.512], [-4.284, 6.238, -7.422], [-4.324, 4.586, -5.405], [-4.324, 10.701, -5.405], [0.0, 4.586, -5.405], [-2.162, 9.172, -5.405], [-6.486, 9.172, -5.405], [-2.162, 3.057, -5.405], [-2.162, 7.643, -3.243], [-6.486, 7.643, -3.243], [-2.162, 1.529, -3.243], [-4.324, 6.115, -3.243], [-8.647, 6.115, -3.243], [0.0, 6.115, -3.243], [-4.324, 4.586, -1.081], [-4.324, 10.701, -1.081], [0.0, 4.586, -1.081], [-2.162, 9.172, -1.081], [-6.486, 9.172, -1.081], [-2.162, 3.057, -1.081], [-2.162, 7.643, 1.081], [-6.486, 7.643, 1.081], [-2.162, 1.529, 1.081], [-4.324, 6.115, 1.081], [-8.647, 6.115, 1.081], [0.0, 6.115, 1.081], [-4.324, 4.586, 3.243], [-4.324, 10.701, 3.243], [0.0, 4.586, 3.243], [-2.162, 9.172, 3.243], [-6.486, 9.172, 3.243], [-2.162, 3.057, 3.243], [-2.162, 7.643, 5.405], [-6.486, 7.643, 5.405], [-2.162, 1.529, 5.405], [-4.324, 6.115, 5.405], [-8.647, 6.115, 5.405], [0.0, 6.115, 5.405], [-2.053, 9.378, 7.362], [-2.309, 3.224, 7.403], [2.2, 3.112, 7.48], [-0.025, 4.572, 7.555], [-4.325, 4.807, 7.652], [-4.304, 10.717, 7.657], [-1.993, 7.912, 9.655], [-0.062, 6.082, 9.7], [-2.212, 1.713, 9.738], [-6.637, 8.073, 9.906], [-4.161, 10.852, 10.368], [-4.254, 7.501, 10.874], [-0.105, 1.05, 11.137], [-3.605, 4.683, 11.393], [1.846, 5.664, 11.308], [-6.221, 5.886, 11.507], [0.273, 8.233, 11.703], [-2.691, 9.243, 11.89], [-1.419, 6.073, 11.936], [-5.596, 9.379, 11.987], [-4.128, 11.442, 12.86], [0.261, 4.241, 12.849], [2.316, 7.413, 13.056], [-3.792, 6.812, 13.301], [-4.986, 4.224, 13.459], [-2.2, 3.725, 13.744], [0.244, 1.885, 13.974], [2.41, 4.975, 14.174], [0.189, 6.614, 14.18], [-1.779, 8.134, 14.208], [-6.214, 6.527, 14.306], [-3.977, 9.405, 14.328], [-2.124, 5.855, 15.473], [-4.126, 11.902, 15.624], [0.269, 8.944, 15.603], [0.098, 4.209, 15.59], [-6.246, 8.793, 15.647], [2.395, 7.417, 15.643], [-1.925, 10.396, 15.789], [-4.056, 7.371, 15.997], [0.204, 1.991, 17.141], [2.35, 5.037, 17.065], [-1.954, 3.562, 17.133], [0.193, 6.548, 17.039], [-4.093, 5.072, 17.171], [-1.914, 8.096, 17.087], [-6.266, 6.589, 17.214], [-4.123, 9.645, 17.176], [2.359, 7.326, 18.586], [0.211, 4.3, 18.592], [0.221, 8.84, 18.594], [-1.92, 5.835, 18.59], [-1.951, 10.362, 18.64], [-4.073, 7.374, 18.655], [-4.148, 11.924, 18.629], [-6.275, 8.9, 18.616], [0.224, 6.577, 20.09], [-1.944, 3.521, 20.075], [-1.931, 8.094, 20.124], [-4.095, 5.051, 20.077], [-4.112, 9.647, 20.113], [-6.276, 6.573, 20.032], [2.366, 5.048, 20.103], [0.216, 2.005, 20.106]]}}, {"contact_face": "(100)", "contact_strains_percent": [3.9, -4.8], "area_angstrom2": 105.8, "formula": "Pd100Te48Zn49", "electron_barrier_eV": 1.22, "hole_barrier_eV": 0.74, "interface_energy_J_per_m2": 0.03, "rough_electron_barriers_at_the_semiconductors_upper_and_lower_faces_from_the_field_in_its_middle_eV": [1.01, 1.42], "depth_of_the_deepest_atom_whose_bonding_differs_from_the_bulks_angstrom": 4.2, "k_mesh": [4, 2, 1], "largest_force_eV_per_angstrom": 0.041, "relaxation_settled": true, "thickest_mixed_layer_angstrom": 2.5, "contact_atoms": 100, "contact_atoms_over_3.6_angstrom_from_the_semiconductors": 49, "structure_from_the_learned_potential": {"lattice_angstrom": [[4.324, 6.115, 0.0], [-12.971, 6.115, 0.0], [-1.567, -1.127, 39.773]], "species": ["Pd", "Pd", "Pd", "Pd", "Pd", "Pd", "Pd", "Pd", "Pd", "Pd", "Pd", "Pd", "Pd", "Pd", "Zn", "Zn", "Pd", "Pd", "Pd", "Pd", "Pd", "Pd", "Pd", "Pd", "Te", "Pd", "Pd", "Pd", "Zn", "Zn", "Te", "Zn", "Te", "Zn", "Pd", "Pd", "Pd", "Te", "Te", "Te", "Te", "Te", "Zn", "Zn", "Zn", "Te", "Te", "Zn", "Te", "Te", "Zn", "Zn", "Zn", "Te", "Te", "Te", "Te", "Zn", "Zn", "Zn", "Zn", "Te", "Te", "Te", "Te", "Zn", "Zn", "Zn", "Zn", "Te", "Te", "Te", "Te", "Zn", "Zn", "Zn", "Zn", "Te", "Te", "Te", "Te", "Zn", "Zn", "Zn", "Zn", "Te", "Te", "Te", "Te", "Zn", "Zn", "Zn", "Zn", "Te", "Te", "Te", "Te", "Zn", "Zn", "Zn", "Zn", "Zn", "Te", "Zn", "Te", "Zn", "Te", "Zn", "Te", "Zn", "Zn", "Zn", "Te", "Te", "Zn", "Te", "Te", "Pd", "Pd", "Te", "Te", "Te", "Pd", "Pd", "Te", "Pd", "Zn", "Pd", "Pd", "Pd", "Pd", "Pd", "Pd", "Pd", "Pd", "Pd", "Pd", "Zn", "Zn", "Zn", "Pd", "Pd", "Pd", "Pd", "Pd", "Pd", "Pd", "Pd", "Pd", "Pd", "Pd", "Pd", "Pd", "Pd", "Pd", "Pd", "Pd", "Pd", "Pd", "Pd", "Pd", "Pd", "Pd", "Pd", "Pd", "Pd", "Pd", "Pd", "Pd", "Pd", "Pd", "Pd", "Pd", "Pd", "Pd", "Pd", "Pd", "Pd", "Pd", "Pd", "Pd", "Pd", "Pd", "Pd", "Pd", "Pd", "Pd", "Pd", "Pd", "Pd", "Pd", "Pd", "Pd", "Pd", "Pd", "Pd", "Pd"], "cartesian_positions_angstrom": [[-0.909, 4.162, -16.031], [1.858, 4.619, -15.964], [1.23, 7.24, -15.981], [-4.244, 6.311, -15.928], [-7.796, 8.566, -15.892], [-3.694, 3.714, -15.939], [-0.323, 1.536, -15.935], [-10.534, 8.084, -15.898], [-1.509, 6.804, -15.924], [-7.071, 5.947, -15.817], [-9.887, 5.446, -15.784], [-8.368, 11.182, -15.815], [-5.001, 8.887, -15.764], [-6.449, 3.265, -15.787], [0.163, 5.714, -14.209], [-1.964, 2.648, -14.187], [-2.412, 5.135, -13.966], [0.624, 3.215, -13.959], [-8.136, 4.361, -13.862], [2.746, 6.24, -13.89], [-9.54, 9.682, -13.859], [-5.243, 4.953, -13.819], [-8.757, 7.055, -13.788], [-11.595, 6.584, -13.811], [-6.131, 7.478, -13.747], [-6.802, 10.016, -13.752], [-0.287, 8.258, -13.82], [-3.313, 7.666, -13.746], [-9.812, 5.383, -12.217], [-8.588, 11.305, -12.211], [-6.409, 3.221, -12.235], [-0.978, 4.32, -12.176], [-10.704, 8.256, -12.02], [-3.595, 5.853, -11.931], [-0.492, 1.781, -11.901], [1.532, 4.871, -11.821], [-5.026, 8.918, -11.783], [1.256, 7.488, -11.758], [-8.668, 4.771, -9.912], [-4.287, 4.737, -9.719], [-8.582, 10.704, -9.654], [-0.068, 4.562, -9.577], [-2.294, 3.045, -9.64], [-6.366, 9.271, -9.545], [2.183, 3.206, -9.467], [-2.168, 7.89, -7.698], [-6.443, 7.589, -7.567], [-8.63, 6.11, -7.537], [-10.801, 7.61, -7.529], [-2.198, 1.494, -7.541], [-0.022, 0.042, -7.512], [-4.122, 6.199, -7.514], [-0.178, 6.292, -7.424], [-8.647, 4.586, -5.405], [-4.324, 4.586, -5.405], [-8.647, 10.701, -5.405], [0.0, 4.586, -5.405], [-6.486, 9.172, -5.405], [-6.486, 3.057, -5.405], [2.162, 3.057, -5.405], [-2.162, 3.057, -5.405], [-6.486, 7.643, -3.243], [-2.162, 7.643, -3.243], [-10.809, 7.643, -3.243], [-2.162, 1.529, -3.243], [-8.647, 6.115, -3.243], [-4.324, 6.115, -3.243], [-12.971, 6.115, -3.243], [0.0, 6.115, -3.243], [-8.647, 4.586, -1.081], [-4.324, 4.586, -1.081], [-8.647, 10.701, -1.081], [0.0, 4.586, -1.081], [-6.486, 9.172, -1.081], [-6.486, 3.057, -1.081], [-10.809, 9.172, -1.081], [-2.162, 3.057, -1.081], [-6.486, 7.643, 1.081], [-2.162, 7.643, 1.081], [-10.809, 7.643, 1.081], [-2.162, 1.529, 1.081], [-8.647, 6.115, 1.081], [-4.324, 6.115, 1.081], [-12.971, 6.115, 1.081], [0.0, 6.115, 1.081], [-8.647, 4.586, 3.243], [-4.324, 4.586, 3.243], [-8.647, 10.701, 3.243], [0.0, 4.586, 3.243], [-6.486, 9.172, 3.243], [-6.486, 3.057, 3.243], [-10.809, 9.172, 3.243], [-2.162, 3.057, 3.243], [-6.486, 7.643, 5.405], [-2.162, 7.643, 5.405], [-10.809, 7.643, 5.405], [-2.162, 1.529, 5.405], [-8.647, 6.115, 5.405], [-4.324, 6.115, 5.405], [-12.971, 6.115, 5.405], [0.0, 6.115, 5.405], [-2.121, 3.148, 7.439], [-4.3, 4.584, 7.537], [-6.484, 3.073, 7.545], [0.036, 4.596, 7.578], [-6.526, 9.176, 7.567], [-8.666, 4.542, 7.561], [-10.789, 9.149, 7.587], [-8.674, 10.715, 7.605], [-4.141, 6.334, 9.464], [-0.031, 6.168, 9.706], [-8.666, 6.062, 9.694], [-6.461, 7.544, 9.697], [-2.286, 1.672, 9.672], [-0.13, 0.088, 9.722], [-2.052, 7.85, 9.81], [-10.843, 7.573, 9.754], [2.508, 6.234, 11.822], [-9.422, 7.891, 11.988], [0.181, 4.399, 11.792], [-3.59, 5.295, 12.018], [-8.594, 10.418, 11.776], [-3.574, 8.048, 12.055], [-2.155, 2.976, 11.97], [-8.594, 4.731, 12.158], [0.588, 1.765, 12.207], [-6.49, 7.887, 12.303], [-10.422, 5.931, 13.784], [0.696, 7.455, 13.826], [-1.462, 4.841, 13.795], [-8.129, 9.051, 14.01], [-7.651, 6.375, 13.921], [-4.877, 6.625, 13.958], [-2.568, 9.827, 13.956], [-5.357, 9.336, 13.966], [1.486, 4.858, 13.953], [-4.227, 3.924, 14.01], [-10.83, 8.466, 14.152], [-1.053, 1.969, 14.105], [-2.041, 7.327, 14.117], [-8.799, 11.747, 13.962], [0.244, 3.454, 15.848], [-2.51, 3.028, 15.911], [-9.272, 7.402, 15.951], [-6.504, 7.842, 15.938], [-3.106, 5.653, 15.907], [-7.07, 10.522, 15.962], [-0.33, 6.08, 15.935], [-8.659, 4.796, 15.975], [-0.971, 8.683, 15.984], [-12.03, 7.01, 15.923], [-3.738, 8.266, 15.964], [-5.907, 5.206, 15.993], [2.44, 6.518, 15.946], [-9.871, 10.04, 15.965], [-10.342, 5.887, 17.962], [-8.194, 8.942, 17.936], [-10.972, 8.497, 17.926], [-0.778, 1.959, 17.895], [-8.799, 11.572, 17.934], [1.365, 4.979, 17.91], [-1.42, 4.557, 17.893], [-4.198, 4.133, 17.938], [0.752, 7.616, 17.915], [-2.058, 7.166, 17.93], [-4.826, 6.751, 17.941], [-7.583, 6.323, 17.967], [-2.669, 9.805, 17.962], [-5.437, 9.373, 17.955], [-12.046, 6.962, 19.911], [-9.884, 10.024, 19.908], [0.303, 3.466, 19.882], [-2.489, 3.037, 19.87], [2.464, 6.526, 19.872], [-0.333, 6.088, 19.857], [-3.126, 5.661, 19.902], [-5.91, 5.23, 19.94], [-0.973, 8.714, 19.891], [-3.758, 8.281, 19.926], [-6.508, 7.853, 19.957], [-9.271, 7.409, 19.95], [-8.688, 4.779, 19.962], [-7.121, 10.455, 19.94], [-0.779, 1.93, 21.843], [1.391, 5.0, 21.848], [-1.397, 4.575, 21.81], [-4.196, 4.133, 21.848], [0.746, 7.614, 21.804], [-2.044, 7.197, 21.86], [-4.802, 6.775, 21.924], [-7.593, 6.317, 21.927], [-2.686, 9.794, 21.917], [-5.443, 9.352, 22.012], [-8.195, 8.945, 21.948], [-10.972, 8.498, 21.889], [-10.386, 5.848, 21.937], [-8.823, 11.536, 21.903]]}, "structure_relaxed_in_r2scan": {"lattice_angstrom": [[4.324, 6.115, 0.0], [-12.971, 6.115, 0.0], [-1.556, -1.12, 39.783]], "species": ["Pd", "Pd", "Pd", "Pd", "Pd", "Pd", "Pd", "Pd", "Pd", "Pd", "Pd", "Pd", "Pd", "Pd", "Zn", "Zn", "Pd", "Pd", "Pd", "Pd", "Pd", "Pd", "Pd", "Pd", "Te", "Pd", "Pd", "Pd", "Zn", "Zn", "Te", "Zn", "Te", "Zn", "Pd", "Pd", "Pd", "Te", "Te", "Te", "Te", "Te", "Zn", "Zn", "Zn", "Te", "Te", "Zn", "Te", "Te", "Zn", "Zn", "Zn", "Te", "Te", "Te", "Te", "Zn", "Zn", "Zn", "Zn", "Te", "Te", "Te", "Te", "Zn", "Zn", "Zn", "Zn", "Te", "Te", "Te", "Te", "Zn", "Zn", "Zn", "Zn", "Te", "Te", "Te", "Te", "Zn", "Zn", "Zn", "Zn", "Te", "Te", "Te", "Te", "Zn", "Zn", "Zn", "Zn", "Te", "Te", "Te", "Te", "Zn", "Zn", "Zn", "Zn", "Zn", "Te", "Zn", "Te", "Zn", "Te", "Zn", "Te", "Zn", "Zn", "Zn", "Te", "Te", "Zn", "Te", "Te", "Pd", "Pd", "Te", "Te", "Te", "Pd", "Pd", "Te", "Pd", "Zn", "Pd", "Pd", "Pd", "Pd", "Pd", "Pd", "Pd", "Pd", "Pd", "Pd", "Zn", "Zn", "Zn", "Pd", "Pd", "Pd", "Pd", "Pd", "Pd", "Pd", "Pd", "Pd", "Pd", "Pd", "Pd", "Pd", "Pd", "Pd", "Pd", "Pd", "Pd", "Pd", "Pd", "Pd", "Pd", "Pd", "Pd", "Pd", "Pd", "Pd", "Pd", "Pd", "Pd", "Pd", "Pd", "Pd", "Pd", "Pd", "Pd", "Pd", "Pd", "Pd", "Pd", "Pd", "Pd", "Pd", "Pd", "Pd", "Pd", "Pd", "Pd", "Pd", "Pd", "Pd", "Pd", "Pd", "Pd", "Pd", "Pd", "Pd"], "cartesian_positions_angstrom": [[-0.922, 4.15, -16.032], [1.859, 4.612, -15.975], [1.214, 7.237, -15.986], [-4.251, 6.299, -15.922], [-7.807, 8.571, -15.888], [-3.699, 3.714, -15.952], [-0.327, 1.521, -15.925], [-10.54, 8.08, -15.892], [-1.529, 6.796, -15.938], [-7.086, 5.945, -15.815], [-9.907, 5.446, -15.787], [-8.364, 11.176, -15.817], [-5.005, 8.89, -15.776], [-6.453, 3.265, -15.795], [0.139, 5.714, -14.224], [-1.968, 2.634, -14.192], [-2.428, 5.136, -13.951], [0.633, 3.223, -13.96], [-8.156, 4.355, -13.863], [2.711, 6.203, -13.9], [-9.513, 9.672, -13.86], [-5.263, 4.954, -13.817], [-8.789, 7.037, -13.799], [-11.618, 6.583, -13.816], [-6.149, 7.478, -13.748], [-6.768, 10.022, -13.745], [-0.302, 8.265, -13.848], [-3.333, 7.664, -13.773], [-9.824, 5.388, -12.188], [-8.6, 11.311, -12.199], [-6.424, 3.193, -12.251], [-0.948, 4.303, -12.185], [-10.752, 8.282, -12.039], [-3.637, 5.878, -11.923], [-0.59, 1.772, -11.912], [1.546, 4.891, -11.765], [-4.991, 8.904, -11.738], [1.185, 7.499, -11.737], [-8.637, 4.772, -9.911], [-4.259, 4.734, -9.705], [-8.542, 10.685, -9.633], [-0.046, 4.58, -9.543], [-2.245, 3.044, -9.707], [-6.326, 9.248, -9.532], [2.199, 3.233, -9.468], [-2.155, 7.902, -7.692], [-6.431, 7.571, -7.548], [-8.638, 6.1, -7.552], [-10.793, 7.617, -7.531], [-2.185, 1.512, -7.556], [-0.017, 0.049, -7.518], [-4.093, 6.194, -7.523], [-0.161, 6.309, -7.423], [-8.647, 4.586, -5.405], [-4.324, 4.586, -5.405], [-8.647, 10.701, -5.405], [0.0, 4.586, -5.405], [-6.486, 9.172, -5.405], [-6.486, 3.057, -5.405], [2.162, 3.057, -5.405], [-2.162, 3.057, -5.405], [-6.486, 7.643, -3.243], [-2.162, 7.643, -3.243], [-10.809, 7.643, -3.243], [-2.162, 1.529, -3.243], [-8.647, 6.115, -3.243], [-4.324, 6.115, -3.243], [-12.971, 6.115, -3.243], [0.0, 6.115, -3.243], [-8.647, 4.586, -1.081], [-4.324, 4.586, -1.081], [-8.647, 10.701, -1.081], [0.0, 4.586, -1.081], [-6.486, 9.172, -1.081], [-6.486, 3.057, -1.081], [-10.809, 9.172, -1.081], [-2.162, 3.057, -1.081], [-6.486, 7.643, 1.081], [-2.162, 7.643, 1.081], [-10.809, 7.643, 1.081], [-2.162, 1.529, 1.081], [-8.647, 6.115, 1.081], [-4.324, 6.115, 1.081], [-12.971, 6.115, 1.081], [0.0, 6.115, 1.081], [-8.647, 4.586, 3.243], [-4.324, 4.586, 3.243], [-8.647, 10.701, 3.243], [0.0, 4.586, 3.243], [-6.486, 9.172, 3.243], [-6.486, 3.057, 3.243], [-10.809, 9.172, 3.243], [-2.162, 3.057, 3.243], [-6.486, 7.643, 5.405], [-2.162, 7.643, 5.405], [-10.809, 7.643, 5.405], [-2.162, 1.529, 5.405], [-8.647, 6.115, 5.405], [-4.324, 6.115, 5.405], [-12.971, 6.115, 5.405], [0.0, 6.115, 5.405], [-2.118, 3.153, 7.446], [-4.304, 4.587, 7.533], [-6.486, 3.069, 7.547], [0.034, 4.607, 7.577], [-6.528, 9.186, 7.566], [-8.663, 4.547, 7.56], [-10.791, 9.156, 7.593], [-8.674, 10.721, 7.606], [-4.137, 6.334, 9.465], [-0.053, 6.173, 9.719], [-8.674, 6.069, 9.709], [-6.461, 7.535, 9.677], [-2.301, 1.674, 9.666], [-0.144, 0.101, 9.745], [-2.061, 7.864, 9.814], [-10.848, 7.566, 9.735], [2.495, 6.199, 11.793], [-9.46, 7.903, 11.962], [0.202, 4.4, 11.782], [-3.573, 5.304, 12.052], [-8.564, 10.409, 11.772], [-3.551, 8.032, 12.041], [-2.128, 2.978, 11.957], [-8.594, 4.724, 12.158], [0.565, 1.746, 12.166], [-6.477, 7.867, 12.294], [-10.419, 5.934, 13.77], [0.705, 7.46, 13.831], [-1.459, 4.851, 13.776], [-8.131, 9.041, 13.982], [-7.648, 6.364, 13.914], [-4.887, 6.628, 13.962], [-2.591, 9.813, 13.982], [-5.368, 9.333, 13.968], [1.472, 4.873, 13.963], [-4.264, 3.912, 14.003], [-10.845, 8.473, 14.131], [-1.037, 1.962, 14.113], [-2.005, 7.336, 14.118], [-8.812, 11.752, 13.933], [0.238, 3.451, 15.859], [-2.513, 3.024, 15.908], [-9.266, 7.406, 15.937], [-6.509, 7.839, 15.931], [-3.089, 5.655, 15.896], [-7.083, 10.509, 15.937], [-0.329, 6.091, 15.938], [-8.671, 4.8, 15.96], [-0.976, 8.694, 16.01], [-12.018, 7.003, 15.914], [-3.746, 8.26, 15.968], [-5.902, 5.214, 15.991], [2.447, 6.514, 15.96], [-9.874, 10.029, 15.946], [-10.345, 5.881, 17.957], [-8.189, 8.94, 17.935], [-10.966, 8.496, 17.928], [-0.765, 1.951, 17.907], [-8.793, 11.565, 17.921], [1.363, 4.981, 17.913], [-1.417, 4.548, 17.908], [-4.189, 4.137, 17.94], [0.758, 7.618, 17.929], [-2.064, 7.16, 17.942], [-4.83, 6.75, 17.944], [-7.589, 6.329, 17.961], [-2.679, 9.813, 17.966], [-5.445, 9.373, 17.944], [-12.035, 6.957, 19.905], [-9.874, 10.025, 19.901], [0.312, 3.467, 19.894], [-2.479, 3.034, 19.88], [2.47, 6.522, 19.875], [-0.33, 6.09, 19.866], [-3.133, 5.658, 19.907], [-5.92, 5.236, 19.933], [-0.976, 8.72, 19.884], [-3.777, 8.284, 19.919], [-6.513, 7.853, 19.965], [-9.266, 7.414, 19.947], [-8.692, 4.786, 19.96], [-7.113, 10.447, 19.936], [-0.769, 1.919, 21.849], [1.406, 5.002, 21.853], [-1.398, 4.569, 21.815], [-4.204, 4.139, 21.842], [0.748, 7.618, 21.808], [-2.047, 7.199, 21.844], [-4.811, 6.777, 21.921], [-7.598, 6.316, 21.939], [-2.69, 9.796, 21.91], [-5.438, 9.362, 22.022], [-8.192, 8.947, 21.947], [-10.962, 8.497, 21.885], [-10.383, 5.852, 21.935], [-8.81, 11.536, 21.896]]}}, {"contact_face": "(100)", "contact_strains_percent": [5.0, -1.1], "area_angstrom2": 79.3, "formula": "Pd67Te36Zn34", "electron_barrier_eV": 1.25, "hole_barrier_eV": 0.71, "interface_energy_J_per_m2": 0.06, "rough_electron_barriers_at_the_semiconductors_upper_and_lower_faces_from_the_field_in_its_middle_eV": [0.95, 1.54], "depth_of_the_deepest_atom_whose_bonding_differs_from_the_bulks_angstrom": 4.2, "k_mesh": [4, 2, 1], "largest_force_eV_per_angstrom": 0.05, "relaxation_settled": true, "thickest_mixed_layer_angstrom": 2.3, "contact_atoms": 67, "contact_atoms_over_3.6_angstrom_from_the_semiconductors": 33, "structure_from_the_learned_potential": {"lattice_angstrom": [[0.0, 6.115, 0.0], [-12.971, 0.0, 0.0], [-2.387, 1.407, 37.338]], "species": ["Pd", "Pd", "Pd", "Pd", "Pd", "Pd", "Pd", "Pd", "Pd", "Pd", "Zn", "Pd", "Pd", "Pd", "Pd", "Pd", "Pd", "Pd", "Pd", "Pd", "Zn", "Te", "Zn", "Te", "Zn", "Te", "Pd", "Pd", "Te", "Te", "Te", "Zn", "Zn", "Te", "Te", "Te", "Zn", "Zn", "Zn", "Te", "Te", "Te", "Zn", "Zn", "Zn", "Te", "Te", "Te", "Zn", "Zn", "Zn", "Te", "Te", "Te", "Zn", "Zn", "Zn", "Te", "Te", "Te", "Zn", "Zn", "Zn", "Te", "Te", "Te", "Zn", "Zn", "Zn", "Te", "Te", "Te", "Zn", "Zn", "Zn", "Zn", "Zn", "Zn", "Te", "Te", "Te", "Te", "Zn", "Zn", "Te", "Te", "Zn", "Pd", "Pd", "Pd", "Pd", "Pd", "Pd", "Te", "Te", "Te", "Zn", "Pd", "Pd", "Pd", "Pd", "Pd", "Pd", "Pd", "Pd", "Pd", "Pd", "Pd", "Pd", "Pd", "Pd", "Pd", "Pd", "Pd", "Pd", "Pd", "Pd", "Pd", "Pd", "Pd", "Pd", "Pd", "Pd", "Pd", "Pd", "Pd", "Pd", "Pd", "Pd", "Pd", "Pd", "Pd", "Pd", "Pd", "Pd", "Pd", "Pd"], "cartesian_positions_angstrom": [[-7.29, 5.274, -15.773], [-8.54, 1.66, -15.747], [-9.814, 4.117, -15.731], [-4.652, 0.433, -15.704], [-12.429, 2.915, -15.673], [-11.167, 0.444, -15.688], [-3.361, 4.118, -15.67], [-5.946, 2.875, -15.694], [-0.778, 5.332, -15.643], [-2.097, 1.647, -15.63], [-5.282, 4.735, -13.987], [-6.691, 0.867, -13.88], [-10.389, 2.335, -13.837], [-1.413, 3.5, -13.754], [-9.189, 5.913, -13.74], [-11.743, 4.765, -13.706], [-2.771, 5.873, -13.667], [-4.131, 2.365, -13.665], [-0.12, 1.078, -13.645], [-7.817, 3.524, -13.679], [-0.804, 5.253, -12.115], [-11.015, 0.642, -12.039], [-9.826, 3.955, -12.036], [-2.213, 1.75, -12.001], [-7.349, 5.489, -11.96], [-6.135, 2.436, -11.965], [-4.865, 0.087, -11.873], [-12.218, 2.98, -11.696], [-8.605, 4.689, -9.744], [-0.041, 4.614, -9.712], [-4.301, 4.746, -9.726], [-2.191, 3.189, -9.512], [-6.445, 3.305, -9.333], [-10.811, 1.735, -7.711], [-2.134, 1.505, -7.538], [-6.51, 1.482, -7.519], [-4.308, 0.043, -7.51], [-8.829, 0.104, -7.497], [-12.798, 0.118, -7.47], [0.0, 4.586, -5.405], [-8.647, 4.586, -5.405], [-4.324, 4.586, -5.405], [-10.809, 3.057, -5.405], [-6.486, 3.057, -5.405], [-2.162, 3.057, -5.405], [-10.809, 1.529, -3.243], [-6.486, 1.529, -3.243], [-2.162, 1.529, -3.243], [-8.647, 0.0, -3.243], [-4.324, 0.0, -3.243], [0.0, 0.0, -3.243], [-8.647, 4.586, -1.081], [-4.324, 4.586, -1.081], [0.0, 4.586, -1.081], [-6.486, 3.057, -1.081], [-2.162, 3.057, -1.081], [-10.809, 3.057, -1.081], [-6.486, 1.529, 1.081], [-2.162, 1.529, 1.081], [-10.809, 1.529, 1.081], [-4.324, 0.0, 1.081], [0.0, 0.0, 1.081], [-8.647, 0.0, 1.081], [-4.324, 4.586, 3.243], [0.0, 4.586, 3.243], [-8.647, 4.586, 3.243], [-2.162, 3.057, 3.243], [-10.809, 3.057, 3.243], [-6.486, 3.057, 3.243], [-2.162, 1.529, 5.405], [-10.809, 1.529, 5.405], [-6.486, 1.529, 5.405], [0.0, 0.0, 5.405], [-8.647, 0.0, 5.405], [-4.324, 0.0, 5.405], [-10.824, 3.152, 7.459], [-2.144, 3.138, 7.481], [-6.486, 3.055, 7.54], [-8.617, 4.561, 7.558], [-0.011, 4.621, 7.603], [-4.343, 4.604, 7.628], [-10.71, 1.446, 9.459], [-4.355, 0.279, 9.556], [-12.894, 0.081, 9.724], [-2.144, 1.66, 9.754], [-6.614, 1.636, 9.846], [-8.852, 5.718, 9.893], [-6.462, 3.636, 11.867], [-1.247, 6.078, 11.863], [-11.657, 1.211, 11.918], [-10.215, 4.955, 11.97], [-7.666, 0.036, 11.99], [-5.043, 1.2, 11.968], [-4.029, 4.875, 12.13], [-12.716, 3.804, 12.147], [-8.974, 2.551, 12.33], [-2.57, 2.265, 12.333], [-1.878, 4.232, 13.847], [-0.569, 1.834, 13.909], [-4.466, 3.02, 13.964], [-9.639, 0.639, 14.008], [-3.191, 0.526, 13.973], [-12.235, 5.57, 13.986], [-5.801, 5.479, 14.01], [-8.307, 4.362, 14.035], [-7.016, 1.853, 14.03], [-10.95, 3.078, 14.036], [-2.508, 2.424, 15.883], [-1.234, 0.0, 15.887], [-12.928, 3.682, 15.894], [-5.086, 1.218, 15.932], [-3.798, 4.856, 15.931], [-8.991, 2.475, 15.941], [-7.67, 0.034, 15.967], [-6.384, 3.674, 15.967], [-11.618, 1.228, 15.935], [-10.291, 4.936, 15.949], [-3.151, 0.606, 17.834], [-1.874, 4.283, 17.828], [-0.592, 1.845, 17.815], [-5.723, 5.512, 17.853], [-4.432, 3.051, 17.845], [-9.646, 0.636, 17.833], [-8.339, 4.296, 17.832], [-7.024, 1.852, 17.856], [-12.274, 5.502, 17.81], [-10.962, 3.069, 17.806], [-3.799, 4.89, 19.773], [-2.518, 2.456, 19.763], [-1.225, 0.017, 19.738], [-6.382, 3.685, 19.742], [-5.079, 1.237, 19.758], [-10.298, 4.882, 19.679], [-8.99, 2.451, 19.718], [-7.681, 0.004, 19.723], [-12.909, 3.678, 19.73], [-11.616, 1.238, 19.689]]}, "structure_relaxed_in_r2scan": {"lattice_angstrom": [[0.0, 6.115, 0.0], [-12.971, 0.0, 0.0], [-2.394, 1.402, 37.322]], "species": ["Pd", "Pd", "Pd", "Pd", "Pd", "Pd", "Pd", "Pd", "Pd", "Pd", "Zn", "Pd", "Pd", "Pd", "Pd", "Pd", "Pd", "Pd", "Pd", "Pd", "Zn", "Te", "Zn", "Te", "Zn", "Te", "Pd", "Pd", "Te", "Te", "Te", "Zn", "Zn", "Te", "Te", "Te", "Zn", "Zn", "Zn", "Te", "Te", "Te", "Zn", "Zn", "Zn", "Te", "Te", "Te", "Zn", "Zn", "Zn", "Te", "Te", "Te", "Zn", "Zn", "Zn", "Te", "Te", "Te", "Zn", "Zn", "Zn", "Te", "Te", "Te", "Zn", "Zn", "Zn", "Te", "Te", "Te", "Zn", "Zn", "Zn", "Zn", "Zn", "Zn", "Te", "Te", "Te", "Te", "Zn", "Zn", "Te", "Te", "Zn", "Pd", "Pd", "Pd", "Pd", "Pd", "Pd", "Te", "Te", "Te", "Zn", "Pd", "Pd", "Pd", "Pd", "Pd", "Pd", "Pd", "Pd", "Pd", "Pd", "Pd", "Pd", "Pd", "Pd", "Pd", "Pd", "Pd", "Pd", "Pd", "Pd", "Pd", "Pd", "Pd", "Pd", "Pd", "Pd", "Pd", "Pd", "Pd", "Pd", "Pd", "Pd", "Pd", "Pd", "Pd", "Pd", "Pd", "Pd", "Pd", "Pd"], "cartesian_positions_angstrom": [[-7.281, 5.285, -15.786], [-8.527, 1.667, -15.753], [-9.8, 4.123, -15.741], [-4.642, 0.445, -15.714], [-12.423, 2.923, -15.687], [-11.164, 0.454, -15.697], [-3.366, 4.118, -15.673], [-5.937, 2.89, -15.693], [-0.781, 5.335, -15.661], [-2.093, 1.653, -15.652], [-5.279, 4.749, -13.992], [-6.681, 0.86, -13.893], [-10.372, 2.355, -13.86], [-1.407, 3.516, -13.773], [-9.179, 5.917, -13.756], [-11.752, 4.75, -13.737], [-2.76, 5.889, -13.69], [-4.128, 2.365, -13.661], [-0.134, 1.075, -13.689], [-7.819, 3.533, -13.69], [-0.826, 5.246, -12.095], [-11.031, 0.663, -12.097], [-9.828, 3.946, -12.037], [-2.202, 1.769, -12.002], [-7.323, 5.503, -11.952], [-6.178, 2.422, -11.965], [-4.829, 0.121, -11.856], [-12.258, 2.96, -11.714], [-8.6, 4.699, -9.749], [-0.035, 4.566, -9.694], [-4.339, 4.753, -9.727], [-2.223, 3.23, -9.475], [-6.461, 3.289, -9.337], [-10.815, 1.726, -7.697], [-2.146, 1.502, -7.531], [-6.513, 1.482, -7.508], [-4.311, 0.036, -7.514], [-8.824, 0.11, -7.491], [-12.818, 0.115, -7.487], [0.0, 4.586, -5.405], [-8.647, 4.586, -5.405], [-4.324, 4.586, -5.405], [-10.809, 3.057, -5.405], [-6.486, 3.057, -5.405], [-2.162, 3.057, -5.405], [-10.809, 1.529, -3.243], [-6.486, 1.529, -3.243], [-2.162, 1.529, -3.243], [-8.647, 0.0, -3.243], [-4.324, 0.0, -3.243], [0.0, 0.0, -3.243], [-8.647, 4.586, -1.081], [-4.324, 4.586, -1.081], [0.0, 4.586, -1.081], [-6.486, 3.057, -1.081], [-2.162, 3.057, -1.081], [-10.809, 3.057, -1.081], [-6.486, 1.529, 1.081], [-2.162, 1.529, 1.081], [-10.809, 1.529, 1.081], [-4.324, 0.0, 1.081], [0.0, 0.0, 1.081], [-8.647, 0.0, 1.081], [-4.324, 4.586, 3.243], [0.0, 4.586, 3.243], [-8.647, 4.586, 3.243], [-2.162, 3.057, 3.243], [-10.809, 3.057, 3.243], [-6.486, 3.057, 3.243], [-2.162, 1.529, 5.405], [-10.809, 1.529, 5.405], [-6.486, 1.529, 5.405], [0.0, 0.0, 5.405], [-8.647, 0.0, 5.405], [-4.324, 0.0, 5.405], [-10.83, 3.164, 7.455], [-2.142, 3.134, 7.494], [-6.472, 3.068, 7.534], [-8.618, 4.568, 7.56], [-0.014, 4.632, 7.604], [-4.334, 4.616, 7.62], [-10.702, 1.469, 9.442], [-4.391, 0.331, 9.507], [-12.875, 0.116, 9.717], [-2.154, 1.632, 9.741], [-6.626, 1.658, 9.826], [-8.831, 5.766, 9.89], [-6.483, 3.627, 11.872], [-1.236, 6.064, 11.849], [-11.639, 1.163, 11.918], [-10.185, 4.934, 11.977], [-7.665, 0.031, 12.025], [-5.058, 1.198, 11.936], [-3.99, 4.896, 12.19], [-12.715, 3.788, 12.183], [-8.961, 2.524, 12.386], [-2.585, 2.241, 12.331], [-1.877, 4.237, 13.859], [-0.587, 1.814, 13.912], [-4.472, 3.017, 13.973], [-9.654, 0.614, 14.031], [-3.186, 0.548, 14.008], [-12.224, 5.559, 14.004], [-5.789, 5.483, 14.034], [-8.294, 4.352, 14.06], [-6.998, 1.841, 14.045], [-10.954, 3.074, 14.05], [-2.506, 2.421, 15.892], [-1.23, -0.0, 15.891], [-12.942, 3.674, 15.898], [-5.082, 1.224, 15.94], [-3.776, 4.853, 15.942], [-9.007, 2.474, 15.955], [-7.668, 0.029, 15.974], [-6.373, 3.671, 15.977], [-11.629, 1.228, 15.94], [-10.293, 4.93, 15.956], [-3.148, 0.605, 17.831], [-1.868, 4.288, 17.839], [-0.597, 1.845, 17.823], [-5.714, 5.508, 17.85], [-4.428, 3.047, 17.846], [-9.654, 0.631, 17.832], [-8.336, 4.306, 17.829], [-7.032, 1.855, 17.843], [-12.273, 5.514, 17.813], [-10.973, 3.071, 17.805], [-3.803, 4.891, 19.752], [-2.522, 2.457, 19.743], [-1.224, 0.023, 19.726], [-6.388, 3.68, 19.715], [-5.083, 1.226, 19.73], [-10.288, 4.878, 19.66], [-8.982, 2.453, 19.692], [-7.677, 0.012, 19.703], [-12.903, 3.69, 19.712], [-11.619, 1.246, 19.677]]}}], "notes_on_the_results": {"notes": ["in all of its cells the two crystals have mixed, so the interface isn't abrupt: the barrier there is that of the mixed layer found, and not of the contact's own crystal and face, and the interface energy includes the heat of that reaction, as far as this thin cell and short search let it go", "the search could add or remove atoms at the chemical potentials given, as if from a reservoir, and the interface energy includes what that gained; had the two crystals been their only source, with pure elements left over, the same cells would give 0.00 J/m², or less if those elements reacted in turn", "the calculated gap is 0.2 to 0.4 eV narrower than the measured one"]}, "run_times": ["structure search with the learned potential PET-MAD, 8 runs (137 to 208 atoms): 928 to 1,422 s each on 16 vCPUs (AMD EPYC).", "r²SCAN relaxation in our DFT code, 2 runs (193 to 197 atoms): 274 to 299 s each on 60 vCPUs (AMD EPYC, Intel Xeon).", "r²SCAN single point in our DFT code (193 atoms): 844 s on 60 vCPUs (AMD EPYC).", "r²SCAN relaxation in our DFT code, 2 runs (137 to 141 atoms): 326 to 468 s each on 16 vCPUs (Intel Xeon).", "r²SCAN single point in our DFT code, 2 runs (141 to 197 atoms): 193 to 216 s each on 60 vCPUs (AMD EPYC).", "r²SCAN single point in our DFT code (137 atoms): 221 s on 16 vCPUs (AMD EPYC)."]}